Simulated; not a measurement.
{"formula": "La2WO6", "space_group": "P2_12_12_1", "property": "refractive index and optical absorption", "method": {"name": "r²SCAN by independent particles, moved to HSE06's gap, without excitons, local fields, phonons or spin–orbit coupling", "program": "dft", "known_error": "In our tests on 54 crystals with direct gaps over 1.2 eV, it missed the refractive index measured below the gap by 3% on average, while Abbe numbers were about a quarter too high, and absorption near the edge was often only half the measured."}, "notes": ["If p, d or f levels of W form a band edge, spin–orbit coupling mixes them, which can brighten a weak or forbidden transition, though not one that parity forbids, and can shrink the spread between polarisations. r²SCAN misplaces the f levels of La, so the transitions from or to them are unreliable.", "The onsets share the error of HSE06's gap. In our tests on 35 oxides of early transition metals to which it gave over 4 eV, HSE06's gap was always wider than the measured one, mostly an edge of absorption, by 1.0 eV on average.", "Coordinates of k are in the reciprocal axes of the conventional cell.", "The remaining notes are on the crystal's structure and ground state.", "A crystal with this formula and space group has been made, but this one began from another, predicted structure, and needn't have the same arrangement of atoms.", "In a wide-gap oxide of Ti, V, Nb, Ta, Mo or W, the gap in r²SCAN is typically 0 to 15% below the measured edge of absorption, by our tests."], "caution": "Some of these results are doubtful; see the notes after them.", "values": {"refractive_index_at_long_wavelengths": 2.08, "electronic_permittivity": 4.32, "refractive_index_at_589_nm": 2.13, "refractive_index_at_589_nm_by_polarisation": {"along a": 2.15, "along b": 2.11, "along c": 2.13}, "birefringence_at_long_wavelengths": 0.036, "birefringence_at_589_nm": 0.039, "abbe_number": 29, "onset_of_direct_absorption_at_1_per_μm_eV": 4.88, "onset_above_band_gap_eV": 0.03, "onset_of_direct_absorption_at_10_per_μm_eV": 5.29, "direct_absorption_at_589_nm_per_μm": 0, "efficiency_of_an_ideal_solar_cell_0.5_μm_thick_by_direct_absorption_percent": 0.0}, "structure": {"cell": {"a": 5.473, "b": 9.418, "c": 10.378}, "sites": [["La", "4a", 0.0276, 0.1051, 0.4583], ["La", "4a", 0.0241, 0.2202, 0.8657], ["W", "4a", 0.0413, 0.4963, 0.3555], ["O", "4a", 0.0647, 0.8527, 0.0211], ["O", "4a", 0.1727, 0.9513, 0.2771], ["O", "4a", 0.1803, 0.6343, 0.2455], ["O", "4a", 0.2041, 0.6359, 0.8245], ["O", "4a", 0.2151, 0.1099, 0.0606], ["O", "4a", 0.2526, 0.5884, 0.4897]], "relaxed_in": "r²SCAN", "starting_structure": "a calculated one from the Alexandria database"}, "ground_state": {"method": "r²SCAN", "program": "dft", "energy_above_hull_meV_per_atom": 0, "magnetic_order": "none"}, "notes_on_the_results": {"notes": ["Every transition is moved up by 1.08 eV, which makes the least direct gap 4.86 eV, as in HSE06. That is also its band gap.", "The transition across r²SCAN's least direct gap, at the zone-boundary point k = (0, 0.5, 0.5), is weak: its Kane energy 2|p|²/m is 0.06 eV, as a mean over polarisations (0.17 along a, 0.00 along b and 0.00 along c). Several states lie at each end, and the Kane energy is summed over those at one end. The first transition at that point whose mean Kane energy is 1 eV or more lies 0.78 eV higher.", "Some polarisation reaches 1 per μm at 4.86 eV, and at 5.02 eV all of them do, a spread of 0.16 eV. By axis, it is first reached at 4.86 eV along a, 4.98 eV along b and 5.02 eV along c.", "Up to 12 eV, the mean ε₂, smoothed, has peaks of 7.3 at 6.0 eV, 3.9 at 7.6 eV and 5.6 at 11.2 eV.", "Spin–orbit coupling, which is left out, narrows the least direct gap by 0.06 eV, and may move the onsets by as much."]}, "run_times": {"this_property": ["HSE06 single point with band energies (36 atoms, 12 k-points, bands at 5 k-points): 2.2 min on 16 vCPUs (AMD EPYC).", "r²SCAN single point with independent-particle optics, 2 runs (36 atoms, 45 k-points): 49 s (1 k-point for the optics, 180 empty bands) and 10 min (228 empty bands) on 16 vCPUs (AMD EPYC).", "Together these used 3.5 vCPU-hours."]}}